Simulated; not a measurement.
{"formula": "NaBaNpBr6", "space_group": "P-31c", "property": "electric field gradients and quadrupole couplings", "method": {"name": "r²SCAN+U (U = 1 eV on Np)", "program": "dft", "known_error": "In our tests on 74 crystals, none a known magnet or with a U, 83 quadrupole couplings lay typically 10% from the measured ones, but small ones can be far off, and in four salts with nearly degenerate d orbitals Fe's Mössbauer splittings were mostly 1.6 to 3 times too large."}, "notes": ["The gradients are for atoms at rest. Vzz is the tensor's principal value of largest size. A coupling is the size of eQVzz/h, for the isotope's tabulated quadrupole moment Q (Stone, IAEA, INDC(NDS)-0833, 2021).", "Spin–orbit coupling is left out, which can move the gradients at and beside Np. In our tests it moved some heavy elements' by next to nothing, and Bi's in Bi₂Se₃ by over half.", "The gradients are those of the magnetic state, whose order, uneven filling of the orbitals or slight distortion can give a site a gradient or an asymmetry that the structure's symmetry forbids. Where it makes a site's atoms differ, the largest is given. An NQR line leaves out the hyperfine field of that order, which would split it.", "The remaining notes are on the crystal's structure and ground state.", "The ground state's moments on neptunium are the spins alone, without the orbital moments that spin–orbit coupling brings. The real moments on neptunium, and their order, may be quite different, or they may vanish.", "r²SCAN+U can choose the wrong magnetic order, or give one to a crystal that really has none."], "caution": "Some of these results are doubtful; see the notes after them.", "values": {"sites": {"Na": {"Vzz_1e21_V_per_m2": -0.027, "asymmetry": 0.0, "isotope": "23Na", "quadrupole_coupling_size_MHz": 0.068, "highest_NQR_line_MHz": 0.034}, "Ba": {"Vzz_1e21_V_per_m2": 0.087, "asymmetry": 0.0, "isotope": "137Ba", "quadrupole_coupling_size_MHz": 0.498, "highest_NQR_line_MHz": 0.249}, "Np": {"Vzz_1e21_V_per_m2": null}, "Br": {"Vzz_1e21_V_per_m2": 8.14, "asymmetry": 0.84, "Vzz_axis": "at 19° to its shortest bond (to Np)", "isotope": "79Br", "quadrupole_coupling_size_MHz": 60.7, "highest_NQR_line_MHz": 33.8}}}, "structure": {"cell": {"a": 7.474, "c": 14.063}, "sites": [["Na", "2c", "1/3", "2/3", 0.25], ["Ba", "2b", 0, 0, 0], ["Np", "2d", "2/3", "1/3", 0.25], ["Br", "12i", 0.0053, 0.3604, 0.6302]], "relaxed_in": "r²SCAN+U (U = 1 eV on Np)", "starting_structure": "a calculated one from the Alexandria database"}, "ground_state": {"method": "r²SCAN+U", "program": "dft", "energy_above_hull_meV_per_atom": 44, "magnetic_order": "ferromagnetic", "kind_of_order_is_decided_in_this_method": false}, "notes_on_the_results": {"notes": ["In 10²¹ V/m², Vzz comes out as −5.19 (asymmetry 0.00) at Np. That isn't given as a value, since the f shell may be partly filled, and this calculation can't be relied on for which of its orbitals are filled.", "By Löwdin's projections, Br's p orbital along the axis of Vzz holds 1.76 electrons, and the two across it 1.86 each on average. These counts move charge from anions to cations, so they compare only between sites with like neighbours, and to about 0.03 electron. In our tests an imbalance of under 0.2 electron followed the gradient poorly.", "Where the asymmetry is near 1, Vzz's sign and axis say little.", "The remaining notes are on the crystal's structure and ground state.", "The magnetic order is undecided, since the lowest states are too close to rank with confidence. The spins lie 7.5 Å or more apart and hardly couple, so they would be paramagnetic at all but the lowest temperatures.", "The gap depends on the order: in r²SCAN+U and on the same k-points, another state, with opposed spins and no net moment, has a gap that is 0.06 eV wider.", "The electrons with a U may settle in several states, and this is the lowest that a search found in this cell."]}, "run_times": {"this_property": ["r²SCAN+U single point with electric field gradients (18 atoms, 75 k-points, spin-polarised): 30 s on 16 vCPUs (Intel Xeon).", "r²SCAN+U single point (18 atoms, 75 k-points, spin-polarised): 35 s on 16 vCPUs (Intel Xeon).", "Together these used 17 vCPU-minutes."]}}